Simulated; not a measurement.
{"formula": "Sc2HfIr3Ge3", "space_group": "Amm2", "property": "orbital make-up of the electronic states", "method": {"name": "r²SCAN, with Löwdin's projections of the states", "program": "our DFT code", "known_error": "In our tests on 61 crystals, our DFT code and VASP agreed within 0.05 eV on a centre and 1 point on a share nine times in ten, but another choice of orbitals often changes a share by 10 to 60% of itself, and typically moves a centre by 0.1 eV, or by 0.3 for an early metal's d and 0.7 for a metal's p."}, "notes": ["Our DFT code projects the states on free atoms' orbitals, made orthogonal by Löwdin's method, and our own script averages over energy, so counts and shares are approximate.", "A shell's centre is the mean energy of the middle 80% of its filled states, over all its element's atoms, and its marks are the means around their 10% and 90% points. Its count includes its share of the bonds, so a formally empty shell has one too.", "Energies are from the Fermi level, and states are counted down to −12 eV, or −17 for Sc 3d, Hf 5d, Ge 4s and Ge 4p. A shell may have gaps between its marks, so its centre is a mean and needn't be a level. Weight in a distant band can pull a mark far out, and the centre too.", "Densities of states are of both spins, and are converged to about 5%, except beside narrow peaks and in dips. Those at the Fermi level are averaged over about 0.1 eV, so beside a steep edge they take in its tail.", "The rest of the states lies in shells that aren't named, such as most elements' outer s, or in no orbital, as between the atoms. Most metals' empty p shells aren't projected on, so their neighbours' counts and shares take in part of that weight.", "The d shell of Sc is wide enough to take in part of the neighbours' states, so its weight in the filled states and at the Fermi level can be too high.", "These states are calculated without spin–orbit coupling, which would split Hf 5d and Ir 5d."], "structure": {"cell": {"a": 3.92, "b": 11.423, "c": 6.587}, "sites": [["Sc", "4d", 0, 0.2122, 0], ["Hf", "2a", 0, 0, 0.3632], ["Ir", "2b", 0.5, 0, 0.0356], ["Ir", "4e", 0.5, 0.1213, 0.6631], ["Ge", "2a", 0, 0, 0.7911], ["Ge", "4e", 0.5, 0.1685, 0.2873]], "relaxed_in": "r²SCAN", "starting_structure": "a calculated one from the Open Quantum Materials Database"}, "values": {"filled_shells": {"Sc 3d": {"electrons_per_atom": 1.9, "centre_eV": -2.49, "lower_mark_eV": -6.8, "upper_mark_eV": -0.5}, "Hf 5d": {"electrons_per_atom": 3.0, "centre_eV": -3.01, "lower_mark_eV": -7.6, "upper_mark_eV": -0.6}, "Ir 5d": {"electrons_per_atom": 8.0, "centre_eV": -3.28, "lower_mark_eV": -5.6, "upper_mark_eV": -1.4}, "Ge 4s": {"electrons_per_atom": 1.3, "centre_eV": -9.86, "lower_mark_eV": -11.2, "upper_mark_eV": -5.3}, "Ge 4p": {"electrons_per_atom": 3.1, "centre_eV": -3.93, "lower_mark_eV": -6.4, "upper_mark_eV": -1.1}}, "states_at_the_fermi_level_per_eV_per_atom": 0.37, "mean_states_per_eV_per_atom_in_ranges_from_the_fermi_level": {"−1.5 to 0 eV": 0.53, "−0.3 to 0 eV": 0.35, "0 to 0.3 eV": 0.27, "0 to 1.5 eV": 0.46}, "shares_at_the_fermi_level_percent": {"Sc 3d": 29, "Ir 5d": 29, "Hf 5d": 18, "Ge 4p": 17, "Ge 4s": 1, "the rest": 7}, "states_at_the_fermi_level_per_eV_per_atom_of_its_element": {"Sc 3d": 0.48, "Hf 5d": 0.59, "Ir 5d": 0.31, "Ge 4s": 0.01, "Ge 4p": 0.19}}, "ground_state": {"method": "r²SCAN", "program": "our DFT code", "energy_above_hull_meV_per_atom": 0, "magnetic_order": "none"}, "notes_on_the_results": {"notes": ["Within 1.5 eV of the Fermi level the density of states, per eV and atom and averaged over about 0.1 eV, is highest (1.02) at −1.35 eV. Within 1.5 eV of the Fermi level it is lowest (0.24) at +0.20 eV."]}, "run_times": {"this_property": ["Our DFT code, r²SCAN single point with density of states (9 atoms, 324 k-points, 2,448-point k-mesh for the density of states): 47 s on 16 vCPUs (AMD EPYC)."]}}